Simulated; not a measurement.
{"formula": "Rb4CdPu3O12", "space_group": "Im-3m", "property": "magnetic ordering temperature, exchange couplings and magnons", "method": {"name": "r²SCAN+U (U = 1 eV on Pu) fit to collinear orders' energies, with a classical Monte Carlo", "program": "The DFT code and UppASD 6.0.2", "known_error": "Our tests had too few crystals with such spins to give its error."}, "notes": ["These values belong to the calculated collinear order, which may well not be the real one, and another order would have others.", "The couplings are from the energies of collinear orders, with the relaxed crystal held. 11 runs were made, in cells of up to 40 atoms. The k-meshes have 18 to 27 points. The order's distortion, which is averaged out of the structure, is left out of these runs too. It lowers the calculated order, so the model can understate that order's stability and its ordering temperature.", "The Curie–Weiss temperature is much rougher than an ordering temperature, and can have the wrong sign where couplings compete.", "With the same couplings, quantum spins S would have mean-field and Curie–Weiss temperatures (S + 1)/S times as large as these classical ones.", "With a U the couplings and magnons may still be too strong. Classical spins order too low, which can hide that in the temperature.", "The remaining notes are on the crystal's structure and ground state.", "With spin–orbit coupling a gap in r²SCAN+U is usually too narrow, so it needn't be nearer the real one than the gap without.", "r²SCAN+U can choose the wrong magnetic order, or give one to a crystal that really has none."], "caution": "Some of these results are doubtful; see the notes after them.", "values": {"neel_temperature_K": null}, "structure": {"cell": {"a": 8.583}, "sites": [["Rb", "8c", 0.25, 0.25, 0.25], ["Cd", "2a", 0, 0, 0], ["Pu", "6b", 0, 0.5, 0.5], ["O", "12d", 0.25, 0, 0.5], ["O", "12e", 0.2744, 0, 0]], "relaxed_in": "r²SCAN+U (U = 1 eV on Pu)", "starting_structure": "a calculated one from the Alexandria database"}, "ground_state": {"method": "r²SCAN+U", "program": "dft", "energy_above_hull_meV_per_atom": 20, "magnetic_order": "antiferromagnetic"}, "notes_on_the_results": {"notes": ["Because of the f moments of Pu, none of the figures below is given as a value.", "They are fitted to E = −Σ J e·e over pairs of unit vectors, so a positive J favours parallel spins. There are 5 couplings, out to 8.6 Å, which take in those of longer bonds. Of the couplings, 1 is too small to tell from none, and taken as none. The fit misses the energies by 0.08 meV per spin, where those energies span 19 meV per spin. The spins are Pu 2.0 μB, by the orders' net moments. Spin–orbit coupling is left out, and the functional describes the f moments of Pu badly, so what follows may be far from the truth.", "The chief couplings in meV, each with the first atom's number of such neighbours and how their spins lie: Pu–Pu +4.77 (4 at 4.29 Å, 33% opposed), −1.13 (8 at 6.07 Å, 67% opposed), +0.18 (4 at 8.58 Å, parallel), +0.15 (2 at 8.58 Å, parallel).", "All of one atom's couplings add up to: Pu +10.4 meV. In such a sum each counts as positive where it favours this order. In the model, parallel spins lie 0.35 meV per spin below this order, with the structure held.", "Cooled in UppASD, the model ends in a spiral or canted state, 2.3 meV per spin below this order. That gain is 31.1% of the cooled state's energy. In that state the Pu–Pu pairs at 4.29 Å that are opposed in this order have a mean cosine of +0.50, and the Pu–Pu pairs at 4.29 Å that are parallel in this order have a mean cosine of +0.50.", "In a classical Monte Carlo (UppASD) the cooled state orders at 29 K, against 58 K in mean field. That state isn't the collinear order that was calculated. The Curie–Weiss temperature is +43 K for these classical spins.", "The remaining notes are on the crystal's structure and ground state.", "The ground state's moments on plutonium are the spins alone, without the orbital moments that spin–orbit coupling brings. The real moments on plutonium, and their order, may be quite different, or they may vanish.", "An order of the f orbitals shifts atoms by up to 0.10 Å, which is averaged out in the structure that is given.", "The ground state's band edges weren't searched for again with spin–orbit coupling, so its gap with that may be too wide."]}, "run_times": {"this_property": ["r²SCAN+U single point, 7 runs (40 atoms, spin-polarised): from 1.7 min to 4.4 min (both of those: 18 k-points) on 16 vCPUs, summing to 22 min.", "r²SCAN+U single point, 4 runs (3×3×3 k-mesh, spin-polarised): from 2.0 min (20 atoms) to 9.1 min (40 atoms) on 4 vCPUs, summing to 18 min.", "UppASD, classical Heisenberg Monte Carlo temperature scan with the model's ground state (6 spins and 54 couplings per cell, supercells of some thousands of spins): 26 s on 16 vCPUs (AMD EPYC).", "Together these used 7.3 vCPU-hours."]}}